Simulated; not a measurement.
{"formula": "La5Fe2Bi", "space_group": "Fmmm", "property": "magnetic ground state among collinear orders", "method": {"name": "r²SCAN", "program": "dft", "known_error": "On metals of V to Ni other than oxides and halides in our tests, it told rightly whether a magnet has a net moment or is an antiferromagnet in 82 of 96, made strong magnets' net moments 14% too large on average, and gave moments to 13 of 22 that have no magnetic order. Its competing phases and elements may have used any of our builds. Put on one zero, their energies agreed within 0.13 meV per atom in nine of ten, but about one magnetic run in fifty ended in another state."}, "notes": ["The moments are spins alone, and a site's is that within a sphere whose radius is about 0.4 of its atom's shortest bond.", "A label such as La2 counts that element's sites, in the structure's order.", "The values with spin–orbit coupling rest on a further run, with no atom moved and the spins started along c. All the others leave it out.", "r²SCAN puts the magnetic metals Cr, Fe and Co too low in energy beside many of their compounds, so one that has been made can seem unstable, most of all where that element is among its competing phases.", "Plain r²SCAN's moments in the antiferromagnetic metals that we tested were about right where the measured ones are large, but 1 to 2 μB too high where those are about 2 μB or less. Plain r²SCAN also gives moments, small or large, to many metals that have no magnetic order."], "caution": "Some of these results are doubtful; see the notes after them.", "structure": {"cell": {"a": 11.469, "b": 11.614, "c": 14.637}, "sites": [["La", "8e", 0.25, 0.25, 0], ["La", "16m", 0, 0.1596, 0.1277], ["La", "16n", 0.1627, 0, 0.3563], ["Fe", "8g", 0.1463, 0, 0], ["Fe", "8h", 0, 0.392, 0], ["Bi", "8f", 0.25, 0.25, 0.25]], "relaxed_in": "r²SCAN", "starting_structure": "a guess, made by putting other elements into a known structure and scaling its cell"}, "values": {"magnetic_order": "antiferromagnetic", "kind_of_order_is_decided_in_this_method": true, "net_moment_μB_per_formula_unit": 0.0, "site_moments_μB": {"La2": [0.19, -0.19], "La3": [0.31, -0.31], "Fe2": [2.76, -2.76], "Fe1": [2.62, -2.62]}, "with_spin_orbit": {"sizes_of_spin_moments_μB": {"La": {"from": 0.0, "to": 0.31}, "Fe": {"from": 2.61, "to": 2.76}}}, "without_it_on_the_same_k_points": {"sizes_of_spin_moments_μB": {"La": {"from": 0.0, "to": 0.31}, "Fe": {"from": 2.62, "to": 2.76}}}, "list_of_orders_from_another_structure_or_filling": [{"order": "the ground state's order (spins opposed in none of the Fe–Fe pairs at 2.93 Å, half at 4.55 Å and all at 7.61 Å)", "energy_meV_per_magnetic_atom": -149}, {"order": "spins opposed in none of the Fe–Fe pairs at 2.93 Å, half at 4.55 Å and none at 7.61 Å", "energy_meV_per_magnetic_atom": -131}, {"order": "spins opposed in none of the Fe–Fe pairs at 2.93 Å, all at 4.55 Å and none at 7.61 Å", "energy_meV_per_magnetic_atom": -111}, {"order": "spins opposed in none of the Fe–Fe pairs at 2.93 Å, all at 4.55 Å and all at 7.61 Å", "energy_meV_per_magnetic_atom": -104}, {"order": "parallel spins", "energy_meV_per_magnetic_atom": 0}, {"order": "spins opposed in all of the Fe–Fe pairs at 2.93 Å, half at 4.55 Å and half at 7.61 Å", "energy_meV_per_magnetic_atom": 2.2}]}, "ground_state": {"method": "r²SCAN", "program": "dft", "energy_above_hull_meV_per_atom": 131}, "notes_on_the_results": {"notes": ["By their coarse meshes of k-points, the list's energies can be several meV off.", "The runs in the list of orders had another structure, spin state or filling of the orbitals than the ground state, so their energies don't measure the coupling of its spins.", "The crystal's relaxation began in space group I4/mcm with 16 atoms in the primitive cell, and didn't keep that symmetry.", "Started from a learned potential's guess instead, DFT relaxes the crystal into another form, with space group I4/mcm and 30.50 Å³ per atom, which is 8 meV per atom lower, and which the energy above the hull doesn't count. That form is antiferromagnetic, with moments of up to 2.73 μB within atomic spheres.", "Spins are parallel out to 4.25 Å, and opposed in all of the Fe1–Fe2 pairs at 4.85 Å and in all of the Fe1–Fe1 pairs at 6.28 Å. The spins form alternating (100) layers, 1.7 to 2.4 Å apart. In the usual tetragonal axes of the undistorted crystal, they are (110) layers.", "This is the lowest state found from 19 collinear starts. The list's distances and energies, per Fe, are from rougher runs with fewer k-points, on one structure from earlier in the search, far from the final one. With the two compared states relaxed and with the full k-points, this state lies 97 meV per Fe below the state whose large Fe spins are parallel. The list leaves out further states, from −19.2 up.", "Parallel spins gain 139 meV per Fe by a distortion that changes the crystal's symmetry, to which an opposed order led, and the comparison allows for that."]}}